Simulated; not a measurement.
{"material": "amorphous SiO₂/largely crystalline HfO₂ with an oxide layer of 50% Dy and 50% Nb", "family": "dipole layers between amorphous silica and largely crystalline hafnia", "design": {"dopant": "Dy", "codopant": "Nb", "share": 50}, "added_cations_1e14_per_cm2": {"Dy": 3.63, "Nb": 3.63}, "method": "Learned potentials made this structure. NEP89 quenched the two films, and PET-MAD relaxed them, and then, with every mass set to 25 u, melted the middle of the stack at 5000 K, held it at 3200 K for 4.5 ps, cooled it to 1400 K in 9 ps and then to 100 K, and relaxed it. r²SCAN in our DFT code at 500 eV (PAW, Γ point, dipole correction) then relaxed it for up to 12 steps, towards 0.12 eV/Å. Atoms tagged 0 stayed where the potentials put them, and those tagged 2 moved as one body. The undoped stacks' and crystalline oxides' values were calculated beforehand in our DFT code, with the same PAW files. A threshold shift is the vacuum step of a blank, which is the same stack with a layer of HfO₂, less this stack's. The learned potential is poor for open 4f shells, so it melted Y in place of Dy, and only the DFT relaxation tells the two apart. There Dy is trivalent, with its 4f electrons held in the core, so their levels are left out of the gap.", "check_against_measurements": "This method missed its check: for six elements, differences between mean shifts were 0.32 V off, where 0.25 was allowed and predicting no change gives 0.44. That supports a large change's direction, and not its size. The other quantities are unchecked. Measured with Dy alone, in other stacks: about −0.25 V from a 1 nm cap, of which an unknown share reached the interface (Van Elshocht et al., Journal of Vacuum Science and Technology B 27, 209, 2009). No measured shift was compared for Nb.", "limits": "There is no silicon channel, gate metal or fixed charge, and the layer was put at the interface by hand. The potentials have no explicit long-range electrostatics. PET-MAD's energies favour large dipoles more than r²SCAN's do, so it probably exaggerates differences between layers. The slab's free faces can set its gap. The melt's height is fixed by an assumed volume for each oxide, which the added thickness mostly repeats.", "note": "This is one small glass. Its step scatters from glass to glass by 0.6 to 1.2 V, depending on the layer, so only the mean of many is a prediction. A state's shares are as our DFT code divides it among the atoms, and another division would give other shares.", "caution": "Some of these results are doubtful; see the notes after them.", "zero_of_the_shifts": "The blank only adds HfO₂ to HfO₂, which should shift nothing, yet its vacuum step lies 0.26 ± 0.05 V from that of the stack with no layer, for an unknown cause. So the zero of these shifts is unsure by about that much, and those from the blank were mostly more negative than the measured ones.", "threshold_shift_of_all_cells_V": {"mean": -0.308, "standard_error": 0.074, "cells": 126, "mean_from_the_stack_with_no_layer": -0.041}, "r2SCAN": {"vacuum_step_hafnia_less_silica_eV": -0.915, "slab_gap_eV": 3.709, "highest_filled_state_shares": {"O": 0.95, "Si": 0.0, "Hf": 0.04, "Nb": 0.0, "Dy": 0.0}, "lowest_empty_state_shares": {"O": 0.32, "Si": 0.0, "Hf": 0.06, "Nb": 0.61, "Dy": 0.0}, "threshold_shift_V": -0.876, "largest_force_left_eV_per_angstrom": 0.093, "dopants": {"Dy": {"effective_coordination_number": 4.88, "oxygen_bond_angstrom": 2.22, "share_of_its_oxygens_on_Si": 0.32, "share_of_its_oxygens_on_Hf": 0.53}, "Nb": {"effective_coordination_number": 4.67, "oxygen_bond_angstrom": 1.915, "share_of_its_oxygens_on_Si": 0.0, "share_of_its_oxygens_on_Hf": 0.75}}, "Si_O_Si_bridges": 45, "oxygens_on_one_Si": 6, "O_O_bonds": 0}, "structure_from_the_learned_potentials": {"cell_angstrom": [10.5, 10.5, 29.0], "elements": "O O Si O Si O Si O O O O Si O Si O O Si O O O O O O Si O O O O Si O O O Si Si Si O O Si O O Si O Si O O Si Si O O Si O Si Si O Si Si O O O O O O O O O O O Si O O Si Si Hf O O Hf O Hf Hf O O O O O O Hf O Hf O O O O O Hf Hf O Hf Hf O O Hf Hf O O Hf Hf Hf O O Hf O Hf O O O O O O Hf Hf O O O Hf O Hf O O O O O O O O O O O O Hf O O O Hf Hf O O Nb Nb O O O O O Dy O Nb O O O O Dy O O Dy Dy O O Nb", "tags": "111000110001001010101111110011110111101001001100010100001011100110110101222222112212222211212222122111211211212111222212121211211121111121121121111111111111111111111111", "positions_angstrom": [[7.232, 2.889, 10.314], [3.383, 5.524, 9.881], [0.517, 6.24, 10.836], [10.055, 2.446, 8.892], [4.059, 4.326, 5.942], [10.076, 6.903, 7.733], [3.332, 6.324, 11.286], [8.179, 2.162, 12.794], [9.13, 8.247, 5.855], [6.52, 6.773, 7.696], [8.006, 0.011, 5.787], [4.436, 8.882, 10.384], [5.602, 4.932, 5.876], [1.937, 6.441, 5.634], [1.148, 7.241, 9.69], [5.473, 0.71, 6.524], [6.176, 5.604, 11.739], [7.048, 4.171, 7.928], [7.224, 6.748, 12.136], [9.766, 10.467, 7.64], [9.312, 0.451, 10.168], [5.508, 7.918, 9.726], [3.677, 9.674, 9.21], [2.885, 0.593, 9.295], [4.819, 3.374, 9.299], [9.769, 6.981, 11.507], [3.003, 5.303, 5.096], [2.064, 6.485, 7.259], [0.282, 0.639, 10.929], [6.734, 4.264, 12.545], [2.069, 3.336, 9.308], [8.131, 2.882, 15.58], [3.913, 1.186, 6.368], [8.326, 7.761, 11.393], [6.366, 3.881, 9.363], [5.145, 9.928, 11.398], [1.814, 6.08, 11.909], [9.46, 9.825, 6.15], [6.325, 5.293, 10.169], [7.665, 1.368, 7.981], [1.809, 9.397, 5.891], [8.04, 7.825, 9.771], [6.841, 5.403, 6.873], [6.835, 9.361, 7.9], [8.244, 9.128, 12.159], [0.547, 3.23, 9.918], [6.793, 7.977, 8.755], [0.389, 10.054, 5.366], [3.007, 0.001, 5.659], [4.473, 0.827, 11.877], [3.948, 2.685, 5.649], [3.422, 4.171, 8.98], [1.074, 7.456, 8.094], [0.328, 6.162, 5.329], [9.141, 1.09, 8.656], [9.542, 6.713, 6.207], [6.316, 0.668, 14.547], [3.537, 4.511, 7.422], [3.484, 1.292, 10.683], [5.575, 1.96, 12.1], [0.117, 4.768, 10.269], [3.166, 1.264, 7.814], [1.465, 8.93, 7.454], [0.524, 2.261, 11.219], [3.429, 7.932, 11.209], [2.218, 7.992, 5.129], [0.478, 10.299, 12.27], [6.987, 2.706, 11.917], [8.254, 5.712, 6.093], [1.348, 0.325, 9.692], [6.946, 0.243, 7.03], [4.786, 0.148, 14.726], [9.786, 8.794, 23.467], [2.783, 2.297, 21.898], [8.031, 4.701, 23.894], [8.035, 0.887, 22.379], [9.781, 2.299, 21.895], [4.534, 0.887, 22.382], [6.195, 2.334, 19.777], [6.167, 8.889, 18.393], [2.783, 7.544, 21.882], [1.034, 9.939, 23.899], [10.221, 8.007, 14.608], [8.038, 9.943, 23.9], [9.785, 5.017, 22.079], [6.285, 8.796, 23.471], [6.283, 10.271, 22.09], [1.036, 6.132, 22.362], [2.913, 4.11, 17.845], [8.075, 6.282, 20.263], [4.531, 9.942, 23.904], [4.692, 3.747, 19.592], [9.79, 7.545, 21.879], [2.785, 3.55, 23.48], [6.284, 3.553, 23.475], [8.032, 2.257, 23.851], [2.929, 2.608, 19.728], [9.783, 3.551, 23.477], [9.786, 10.271, 22.083], [2.108, 6.558, 18.101], [0.874, 4.667, 17.844], [6.387, 7.517, 19.733], [4.536, 2.255, 23.855], [4.408, 6.773, 20.075], [4.913, 4.838, 17.733], [1.034, 0.886, 22.377], [6.386, 1.953, 16.399], [1.032, 3.573, 19.642], [1.034, 7.496, 23.837], [7.707, 10.11, 18.471], [1.035, 4.695, 23.895], [9.758, 7.61, 19.676], [3.202, 8.896, 18.5], [2.516, 4.478, 14.594], [6.284, 5.018, 22.074], [8.037, 7.502, 23.833], [6.28, 2.298, 21.895], [2.786, 5.015, 22.081], [1.588, 10.344, 18.338], [8.035, 6.136, 22.36], [10.2, 0.621, 14.904], [4.536, 4.699, 23.896], [1.771, 9.662, 16.45], [2.784, 8.793, 23.47], [1.139, 1.08, 20.257], [3.342, 8.076, 16.433], [1.03, 2.252, 23.852], [9.101, 8.455, 17.717], [0.826, 3.076, 16.456], [10.22, 0.819, 18.163], [6.286, 7.548, 21.881], [10.346, 5.054, 13.541], [1.005, 6.429, 20.321], [8.14, 6.025, 15.617], [8.037, 0.642, 16.73], [6.772, 3.514, 18.009], [4.538, 7.502, 23.833], [2.315, 7.509, 14.74], [9.953, 2.202, 19.767], [2.784, 10.27, 22.086], [4.498, 1.292, 20.327], [8.059, 1.062, 20.053], [4.535, 6.134, 22.36], [9.702, 1.829, 16.395], [9.723, 5.879, 18.461], [6.12, 1.067, 18.211], [2.562, 7.459, 19.641], [8.875, 7.713, 15.881], [6.564, 5.962, 18.402], [3.832, 0.502, 13.373], [0.511, 5.766, 16.133], [4.389, 1.169, 15.91], [9.456, 3.407, 18.088], [8.423, 4.465, 14.15], [7.717, 8.846, 15.171], [8.12, 4.776, 18.814], [5.079, 3.614, 16.183], [0.924, 8.816, 19.589], [4.424, 6.503, 16.8], [8.124, 8.788, 20.046], [1.172, 9.544, 14.253], [8.059, 3.638, 20.246], [4.621, 5.827, 12.156], [2.97, 2.809, 16.046], [8.324, 0.033, 13.728], [2.717, 1.468, 18.117], [4.466, 9.16, 15.208], [1.29, 5.8, 14.472]]}, "structure_after_r2SCAN": {"cell_angstrom": [10.5, 10.5, 29.0], "elements": "O O Si O Si O Si O O O O Si O Si O O Si O O O O O O Si O O O O Si O O O Si Si Si O O Si O O Si O Si O O Si Si O O Si O Si Si O Si Si O O O O O O O O O O O Si O O Si Si Hf O O Hf O Hf Hf O O O O O O Hf O Hf O O O O O Hf Hf O Hf Hf O O Hf Hf O O Hf Hf Hf O O Hf O Hf O O O O O O Hf Hf O O O Hf O Hf O O O O O O O O O O O O Hf O O O Hf Hf O O Nb Nb O O O O O Dy O Nb O O O O Dy O O Dy Dy O O Nb", "tags": "111000110001001010101111110011110111101001001100010100001011100110110101222222112212222211212222122111211211212111222212121211211121111121121121111111111111111111111111", "positions_angstrom": [[7.195, 2.849, 10.28], [3.403, 5.534, 9.857], [0.525, 6.221, 10.813], [10.055, 2.446, 8.892], [4.059, 4.326, 5.942], [10.076, 6.903, 7.733], [3.358, 6.331, 11.259], [8.114, 2.063, 12.715], [9.13, 8.247, 5.855], [6.52, 6.773, 7.696], [8.006, 0.011, 5.787], [4.436, 8.895, 10.374], [5.602, 4.932, 5.876], [1.937, 6.441, 5.634], [1.168, 7.226, 9.682], [5.473, 0.71, 6.524], [6.186, 5.585, 11.723], [7.048, 4.171, 7.928], [7.26, 6.707, 12.104], [9.766, 10.467, 7.64], [9.298, 0.442, 10.152], [5.524, 7.931, 9.743], [3.664, 9.652, 9.186], [2.861, 0.564, 9.262], [4.806, 3.355, 9.282], [9.792, 6.986, 11.47], [3.003, 5.303, 5.096], [2.064, 6.485, 7.259], [0.289, 0.612, 10.866], [6.73, 4.226, 12.499], [2.066, 3.346, 9.3], [8.169, 2.771, 15.393], [3.913, 1.186, 6.368], [8.341, 7.733, 11.354], [6.347, 3.869, 9.348], [5.126, 9.969, 11.37], [1.837, 6.065, 11.878], [9.46, 9.825, 6.15], [6.309, 5.279, 10.151], [7.665, 1.368, 7.981], [1.809, 9.397, 5.891], [8.056, 7.79, 9.735], [6.841, 5.403, 6.873], [6.835, 9.361, 7.9], [8.243, 9.105, 12.098], [0.553, 3.217, 9.917], [6.793, 7.977, 8.755], [0.389, 10.054, 5.366], [3.007, 0.001, 5.659], [4.408, 0.849, 11.838], [3.948, 2.685, 5.649], [3.419, 4.168, 8.978], [1.074, 7.456, 8.094], [0.328, 6.162, 5.329], [9.141, 1.09, 8.656], [9.542, 6.713, 6.207], [6.254, 0.547, 14.355], [3.537, 4.511, 7.422], [3.421, 1.282, 10.641], [5.465, 2.021, 12.067], [0.118, 4.757, 10.242], [3.166, 1.264, 7.814], [1.465, 8.93, 7.454], [0.537, 2.226, 11.202], [3.433, 7.942, 11.205], [2.218, 7.992, 5.129], [0.552, 10.2, 12.13], [6.926, 2.657, 11.876], [8.254, 5.712, 6.093], [1.315, 0.324, 9.597], [6.946, 0.243, 7.03], [4.733, 0.035, 14.598], [9.813, 8.699, 23.198], [2.81, 2.202, 21.629], [8.058, 4.606, 23.625], [8.062, 0.792, 22.11], [9.808, 2.204, 21.626], [4.56, 0.792, 22.113], [6.217, 2.243, 19.524], [6.206, 8.787, 18.127], [2.81, 7.45, 21.613], [1.061, 9.844, 23.63], [10.156, 7.964, 14.439], [8.065, 9.848, 23.631], [9.812, 4.922, 21.81], [6.312, 8.7, 23.202], [6.31, 10.176, 21.821], [1.063, 6.037, 22.093], [2.932, 4.058, 17.568], [8.103, 6.192, 19.991], [4.558, 9.847, 23.636], [4.711, 3.655, 19.32], [9.816, 7.45, 21.61], [2.812, 3.455, 23.211], [6.311, 3.458, 23.206], [8.059, 2.162, 23.582], [2.951, 2.531, 19.477], [9.81, 3.456, 23.208], [9.813, 10.176, 21.814], [2.115, 6.551, 17.772], [0.9, 4.581, 17.593], [6.403, 7.42, 19.462], [4.563, 2.16, 23.586], [4.424, 6.669, 19.803], [4.939, 4.737, 17.454], [1.062, 0.791, 22.108], [6.406, 1.846, 16.183], [1.056, 3.478, 19.384], [1.061, 7.401, 23.569], [7.74, 10.016, 18.224], [1.062, 4.6, 23.626], [9.778, 7.522, 19.413], [3.236, 8.818, 18.299], [2.532, 4.309, 14.321], [6.311, 4.923, 21.805], [8.064, 7.408, 23.564], [6.307, 2.202, 21.626], [2.813, 4.92, 21.812], [1.621, 10.25, 18.131], [8.062, 6.04, 22.091], [10.256, 0.533, 14.717], [4.563, 4.604, 23.627], [1.752, 9.538, 16.266], [2.811, 8.698, 23.201], [1.171, 0.987, 20.002], [3.295, 7.916, 16.244], [1.057, 2.157, 23.583], [9.151, 8.371, 17.493], [0.851, 2.968, 16.242], [10.223, 0.705, 17.941], [6.313, 7.453, 21.612], [10.361, 4.959, 13.261], [1.054, 6.301, 20.026], [8.14, 5.874, 15.477], [8.057, 0.498, 16.431], [6.794, 3.412, 17.76], [4.565, 7.407, 23.564], [2.268, 7.348, 14.551], [9.98, 2.108, 19.517], [2.811, 10.175, 21.817], [4.52, 1.204, 20.058], [8.087, 0.979, 19.807], [4.562, 6.039, 22.092], [9.737, 1.727, 16.192], [9.739, 5.798, 18.194], [6.177, 0.958, 17.98], [2.579, 7.368, 19.392], [8.838, 7.588, 15.699], [6.584, 5.863, 18.146], [3.734, 0.502, 13.308], [0.479, 5.592, 15.855], [4.406, 1.025, 15.821], [9.468, 3.309, 17.859], [8.475, 4.362, 13.996], [7.622, 8.69, 15.04], [8.14, 4.685, 18.56], [5.092, 3.496, 15.92], [0.954, 8.72, 19.384], [4.472, 6.402, 16.526], [8.143, 8.698, 19.796], [1.184, 9.429, 14.079], [8.077, 3.566, 20.004], [4.636, 5.834, 12.141], [2.985, 2.679, 15.813], [8.297, -0.052, 13.711], [2.706, 1.403, 17.87], [4.379, 9.037, 14.983], [1.32, 5.634, 14.218]]}, "notes_on_the_results": {"known_limit": "Where our DFT code holds a lanthanide's 4f shell in the core, it uses pslibrary's PAW files with an added f projector. That projector was set by agreement with VASP, so a repeat in VASP isn't wholly independent. "}, "run_times": ["melt and quench of 2 cells with the learned potential PET-MAD, 64 runs (168 atoms): 1,987 to 5,715 s each on 4 vCPUs (AMD EPYC, Intel Xeon).", "r²SCAN relaxation in our DFT code, 127 runs (168 atoms): 121 to 622 s each on 16 vCPUs (AMD EPYC, Intel Xeon).", "HSE06 single point in our DFT code, 4 runs (168 atoms): 424 to 1,151 s each on 16 vCPUs (AMD EPYC, Intel Xeon)."]}